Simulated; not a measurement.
{"material": "amorphous B₇₄N₂₆ at 2.911 g/cm³", "nominal_atomic_percent": {"B": 74.0, "N": 26.0}, "how_its_cells_were_made": "Learned potentials (NEPs) cooled 6 melts of about 100 atoms (starting temperature 3700 to 4400 K) at 8.2 to 37 K/ps, at the stated density. Of several coolings of each, the amorphous one of lowest energy was annealed by the learned potential PET-MAD. The amorphous ones were 6 from NEP89. VASP, in r²SCAN+rVV10 without spin, then relaxed each glass's atoms at 0 K. Springs hindered gas molecules from forming while it was hot. The density is an input. So fast a quench leaves far more dangling bonds than a real film has, and the composition may really crystallise or unmix.", "cells": 6, "density": {"method": "It's an input.", "g_per_cm3": 2.91}, "pressure": {"method": "The static pressure at that density, in r²SCAN+rVV10 by our DFT code.", "known_error": "It was within 1.5 GPa of VASP's in 19 films. It depends on the quench, and isn't a prediction of a deposited film's stress.", "gpa": 8.3}, "thermal_conductivity": {"method": "Calculated by the harmonic theory of Allen and Feldman, in r²SCAN+rVV10 without spin, by our plane-wave PAW DFT code. That relaxed each cell's atoms again at its volume, to 0.003 eV/Å, and found its force constants by perturbation theory, at 500 eV and the k-point (¼, ¼, ¼). They were interpolated to 4×4×4 wavevectors, with the long-ranged forces of the Born charges. Those forces are left out in cells 3 and 6, and the levels there are smeared by 0.05 eV. A mode's diffusivity sums its couplings to the others by the heat flux, and we gave that sum's delta function a Gaussian's standard deviation of 2.3 to 2.4 meV, which is four spacings of the lower half of the modes. The modes have Bose–Einstein statistics, and the structure is frozen at every temperature. Anharmonicity, the long free paths of sound waves, any electrons' heat and a film's interfaces are left out.", "known_error": "It failed its check, and can read far too low. For 17 films of silicon nitride, silicon and carbon at room temperature, it gave a median 0.7 of the measured value, and 0.4 to 1.0 for eight in ten. It told them apart no better than one constant does. Hydrogenated silicon came out at a third of the measured value, and a bulk diamond-like carbon at under a tenth. Three carbon films read 0.8 to 1.5 at room temperature, and 0.4 to 0.9 at 100 K.", "numerical_tests": "In tests on ten networks' cells, more k-points moved the value at 300 K by 1% or less, and the Born charges' forces by up to 3%. Twice the atoms raised silicon's by 11%. VASP's force constants, with our own sum, agreed within about 1% in one cell.", "cautions": ["Some of these results are doubtful; see the notes after them."], "at_300_k_w_per_m_k": 2.05, "its_standard_error_over_the_cells": 0.02, "by_cell_at_300_k_w_per_m_k": {"1": 2.04, "2": 2.01, "3": 2.12, "4": 2.1, "5": 1.98, "6": 2.04}, "thermal_diffusivity_at_300_k_mm2_per_s": 0.762, "by_temperature_w_per_m_k": {"100 K": 0.492, "150 K": 0.935, "200 K": 1.37, "250 K": 1.74, "300 K": 2.05, "400 K": 2.48, "500 K": 2.75, "600 K": 2.92}, "notes_on_the_results": {"cautions": ["In every cell, halving or doubling the Gaussian changes the value at 300 K by 11 to 15%.", "In every cell, halving or doubling the Gaussian changes the value at 100 K by 34 to 45%.", "Cell 3: Its response to a field was very uneven, or off by over 10% by the program's estimate, so it was run again without the field.", "Cell 6: Its response to a field was very uneven, or off by over 10% by the program's estimate, so it was run again without the field."]}}, "minimum_thermal_conductivity": {"method": "Cahill and Pohl's formula, for comparison, with the speeds of sound from Voigt's averages of VASP's r²SCAN+rVV10 elastic constants. For those a learned potential proposed how the ions follow a strain.", "known_error": "For 17 films, the value at 300 K was a median 0.75 of the measured one, and 0.55 to 1.5 for eight in ten. It told them apart no better than one constant does.", "longitudinal_and_transverse_speeds_km_per_s": [13.8, 8.45], "at_300_k_w_per_m_k": 1.9, "at_high_temperature_w_per_m_k": 4.8}, "thermodynamics": {"method": "Our harmonic sums over the same r²SCAN+rVV10 modes of our DFT code, at constant volume.", "known_error": "They weren't checked against measurements. They leave out anharmonicity, expansion, the glass transition and the configurational entropy.", "heat_capacity_j_per_g_k": {"100 K": 0.109, "150 K": 0.285, "200 K": 0.501, "250 K": 0.72, "300 K": 0.923, "400 K": 1.25, "500 K": 1.48, "600 K": 1.64}, "vibrational_entropy_at_300_k_j_per_k_and_mole_of_atoms": 5.92, "zero_point_energy_mev_per_atom": 137.0}, "vibrations": {"method": "Our sums over the same harmonic r²SCAN+rVV10 modes and Allen–Feldman diffusivities of our DFT code, with the cells pooled. A participation ratio is 1 where all atoms share a mode's energy equally.", "known_error": "They weren't checked against measurements. In four cells of various glasses, VASP's wavenumbers agreed within about 5 cm⁻¹ (root mean square). So small a cell describes the lowest band poorly, and overstates a localised mode's participation ratio.", "columns": ["per cent of the modes", "their mean diffusivity in mm²/s", "per cent of the conductivity at 300 K", "their mean participation ratio at Γ", "per cent of the infrared intensity at Γ, by the Born charges of cells 1, 2, 4 and 5"], "by_wavenumber_per_cm": {"0 to 100": [0.1, 6.166, 2.6, 0.11, 0.4], "100 to 200": [1.5, 2.896, 12.7, 0.19, 1.6], "200 to 300": [4.4, 1.289, 15.4, 0.39, 2.7], "300 to 400": [7.6, 0.903, 16.6, 0.46, 3.3], "400 to 500": [10.2, 0.752, 16.1, 0.49, 5.1], "500 to 600": [11.7, 0.676, 14.0, 0.51, 5.2], "600 to 700": [11.8, 0.6, 10.3, 0.51, 6.0], "700 to 800": [10.7, 0.492, 6.1, 0.48, 6.7], "800 to 900": [10.3, 0.355, 3.3, 0.42, 9.5], "900 to 1000": [10.3, 0.251, 1.8, 0.37, 15.1], "1000 to 1100": [9.8, 0.178, 0.9, 0.32, 18.0], "1100 to 1200": [6.8, 0.121, 0.3, 0.22, 13.1], "1200 to 1300": [3.2, 0.056, 0.1, 0.11, 8.6], "1300 to 1400": [0.8, 0.014, 0.0, 0.03, 2.2], "1400 to 1500": [0.6, 0.021, 0.0, 0.04, 1.8], "1500 to 1600": [0.1, 0.001, 0.0, 0.02, 0.6]}}, "dielectric_response": {"method": "Perturbation theory in r²SCAN+rVV10 by our DFT code, on a shifted 2×2×2 mesh, with the ions' part from the harmonic modes at Γ. One soft mode can dominate that part in a cell, so these are medians over cells 1, 2, 4 and 5.", "known_error": "These weren't checked against measurements, and defect levels in a quenched cell's gap can inflate them. In 16 cells the electronic constant was a median 7% above that of a method in VASP, and the static one 11%. In cells 1, 2 and 4, the program warned that the k-points may be too few for this response.", "electronic_dielectric_constant": 14.7, "static_dielectric_constant": 24.2, "mean_born_charges_e": {"B": 0.83, "N": -2.38}}, "run_times": ["r²SCAN+rVV10 relaxation, perturbation theory with a field and Allen–Feldman sums in our DFT code, 6 runs (100 atoms): 313 to 403 s each on 16 vCPUs (AMD EPYC).", "r²SCAN+rVV10 relaxation, perturbation theory and Allen–Feldman sums in our DFT code, 2 runs (100 atoms): 213 to 271 s each on 16 vCPUs (AMD EPYC)."]}